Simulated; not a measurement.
{"formula": "Cs3CePm2S6", "space_group": "C2/m", "property": "refractive index and optical absorption", "method": {"name": "r²SCAN+rVV10 by independent particles, moved to HSE06's gap, without excitons, local fields, phonons or spin–orbit coupling", "program": "our DFT code", "known_error": "We have no test on magnets or with 4f electrons held in the core, and in our tests on 54 other crystals with direct gaps over 1.2 eV, it missed the refractive index measured below the gap by 3% on average."}, "notes": ["Spin–orbit coupling, which is left out, splits a partly filled f shell, and may change the gap and this spectrum markedly.", "The onsets share the error of HSE06's gap. We have no test on such magnets, and in our tests on 44 magnetic insulators of 3d metals HSE06 missed the measured gap by 0.7 eV on average.", "Coordinates of k are in the reciprocal axes of the conventional cell.", "The remaining notes are on the crystal's structure and ground state.", "Pm is calculated as trivalent, with its 4f electrons held in the core, so their moment and levels are left out. Its PAW file is pslibrary's, regenerated with an added f projector that was set by agreement with VASP.", "r²SCAN leaves the 4f electron of trivalent Ce at the Fermi level, which can make an insulator a metal. A partly filled 4f shell has several states in r²SCAN, and a calculation can end in one that is up to 0.1 eV per atom above the lowest.", "Beside the open 4f shell of trivalent Ce, Eu or Yb, the gap in r²SCAN+rVV10 usually opens at the 4f levels, and was 4 to 8 times too narrow in our tests on five oxides.", "r²SCAN+rVV10 can choose the wrong magnetic order, or give one to a crystal that really has none."], "caution": "Some of these results are doubtful; see the notes after them.", "structure": {"cell": {"a": 7.276, "b": 12.603, "c": 8.403, "beta": 106.78}, "sites": [["Cs", "2a", 0, 0, 0], ["Cs", "4g", 0, 0.3337, 0], ["Ce", "2d", 0, 0.5, 0.5], ["Pm", "4h", 0, 0.1667, 0.5], ["S", "4i", 0.2262, 0, 0.6874], ["S", "8j", 0.2307, 0.3318, 0.6876]], "relaxed_in": "r²SCAN+rVV10", "starting_structure": "a calculated one from the Alexandria database"}, "values": {"refractive_index_at_long_wavelengths": 2.02, "electronic_permittivity": 4.07, "refractive_index_at_589_nm": 2.07, "refractive_index_at_589_nm_by_polarisation": {"perpendicular to the ab plane": 2.02, "along b": 2.1, "along a": 2.1}, "birefringence_at_long_wavelengths": 0.061, "birefringence_at_589_nm": 0.072, "abbe_number": 25, "onset_of_direct_absorption_at_1_per_μm_eV": 3.19, "onset_above_band_gap_eV": 0.43, "onset_of_direct_absorption_at_10_per_μm_eV": 5.14, "direct_absorption_at_589_nm_per_μm": 0, "efficiency_of_an_ideal_solar_cell_0.5_μm_thick_by_direct_absorption_percent": 3.4}, "ground_state": {"method": "r²SCAN+rVV10", "program": "our DFT code", "energy_above_hull_meV_per_atom": 3, "magnetic_order_without_the_4f_moments_of_Pm": "ferromagnetic", "kind_of_order_is_decided_in_this_method": false}, "notes_on_the_results": {"notes": ["Every transition is moved up by 2.18 eV, which makes the least direct gap 2.75 eV, as in HSE06. That is also its band gap.", "The transition across r²SCAN+rVV10's least direct gap, at the zone-boundary point k = (0, 1, 0), is weak: its Kane energy 2|p|²/m is 0.01 eV, as a mean over polarisations. The first transition at that point whose mean Kane energy is 1 eV or more lies 2.31 eV higher.", "Direct absorption that is under 1 per μm, but can still matter in a thick piece, begins at the least direct gap of 2.75 eV.", "Some polarisation reaches 1 per μm at 3.15 eV, but from 3.36 to 5.00 eV none does, and only at 5.04 eV do they all. The first polarisation lies along b and the last at 4° from a, 90° apart. In between, the strongest absorption falls back to 0.29 per μm, at 4.35 eV.", "Up to 10 eV, the mean ε₂, smoothed by 0.1 eV, has peaks of 0.13 at 3.2 eV, 4.8 at 6.1 eV and 8.7 at 9.2 eV.", "Sunlight (AM1.5G) offers 3.5 mA/cm² above the band gap of 2.75 eV, of which a film 500 nm thick on a mirror, with no reflection at its front, absorbs 1.5. With only the radiative loss of a perfect absorber with that gap, a film's efficiency would be 3.4%. That is as uncertain as the absorption near the edge.", "The shift exceeds the gap that it corrects, so the strength of the absorption near the edge is uncertain. Where that absorption is strong, the index is uncertain too, even at long wavelengths. In a magnet one shift for all transitions is crude, and those within an ion's own shell, which colour many such crystals, are missing. The 4f electrons of Pm are held in the core, so every transition from or to them is missing, and the real crystal can absorb light below these onsets. r²SCAN+rVV10 misplaces the f levels of Ce, so the transitions from or to them are unreliable.", "A weaker band lies below the main absorption, and the onset at 1 per μm may be either's.", "The remaining notes are on the crystal's structure and ground state.", "The magnetic order is undecided, since the lowest states are too close to rank with confidence. The spins lie 7.3 Å or more apart and hardly couple, so they would be paramagnetic at all but the lowest temperatures."]}, "run_times": {"this_property": ["Our DFT code, HSE06 single point with band energies (12 atoms, 3×3×3 k-mesh, bands at 5 k-points, spin-polarised): 6.5 min on 16 vCPUs (Intel Xeon).", "Our DFT code, r²SCAN+rVV10 single point with independent-particle optics, 2 runs (12 atoms, 100 k-points, spin-polarised): 82 s (1 k-point for the optics, 42 empty bands) and 15 min (87 empty bands, k·p interpolation between the k-points) on 16 vCPUs (Intel Xeon).", "Together these used 6.1 vCPU-hours."]}}